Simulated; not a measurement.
{"formula": "La", "space_group": "P6_3/mmc", "property": "vacancy", "of": {"defect": "La vacancy", "site": ["La", "2a", 0, 0, 0], "charge": 0}, "method": {"name": "r²SCAN supercell, relaxed in a fixed cell", "program": "our DFT code", "known_error": "In 25 pure metals the vacancy's energy was 0.3 eV from the measured one on average and up to 1.1 eV off; no alloy or metallic compound was checked, and of magnetic compounds only two oxides, whose O vacancies were 0.3 and 0.9 eV too high."}, "notes": ["It is in a supercell of 48 atoms that repeats every 12.0 Å.", "Its cell was run without spin, so no moment was looked for.", "An element's sites are numbered in the order in which the structure lists them."], "values": {"formation_energy_with_its_atom_put_in_its_element_eV": 1.53, "the_same_with_no_atom_moved_eV": 1.57, "element_as": "double hcp La (space group P6_3/mmc)", "change_of_net_moment_muB": null}, "structure": {"cell": {"a": 3.782, "c": 12.036}, "sites": [["La", "2a", 0, 0, 0], ["La", "2c", "1/3", "2/3", 0.25]], "relaxed_in": "r²SCAN", "starting_structure": "a measured one from the Crystallography Open Database"}, "ground_state": {"method": "r²SCAN", "program": "our DFT code", "energy_above_hull_meV_per_atom": 0, "magnetic_order": "none"}, "repeats": [{"of": "a vacancy", "report": ["Where the record gives no value, any figure that this repeat has for it isn't a value either.", "Vacancy of La, by VASP in r²SCAN, with the atoms where our DFT code left them: 1.53 eV, against double hcp La (space group P6_3/mmc). VASP was run without spin, since the first relaxation ended with no moment, so it doesn't check the moment.", "It ran on the relaxation's k-points, where it gave 1.55 eV, and takes the first calculation's correction for finer ones. Its own bands weren't checked for crowding by electrons or holes.", "The repeat keeps the first calculation's atoms and supercell, so it doesn't show whether a lower form was missed, or test the supercell's size."]}], "notes_on_the_results": {"notes": ["Of the sites that DFT relaxed, the cheapest is La1.", "Relaxing moves the nearest atoms: 12 La by under 0.01 Å on average.", "A learned potential (PET-OMat) gave DFT its first guesses, and found no other low minimum by pushing the atoms around this vacancy. Also relaxed: La2, 0.06 eV higher (its largest move is La's 0.18 Å)."]}, "run_times": {"this_property": ["The learned potential PET-OMat, relaxations of a supercell with a vacancy (47 atoms, 2 defect positions): 37 s on 16 vCPUs (AMD EPYC).", "Our DFT code, r²SCAN relaxation in a fixed cell, 3 runs (12 k-points): from 32 s (47 atoms, 3 steps) to 61 s (47 atoms, 6 steps) on 16 vCPUs (AMD EPYC), summing to 2.1 min.", "Our DFT code, r²SCAN single point, 3 runs: from 5 s (4 atoms, 144 k-points) to 90 s (47 atoms, 12 k-points) on 4 vCPUs (AMD EPYC), summing to 1.7 min.", "Our DFT code, r²SCAN single point, 3 runs (47 atoms): from 21 s (12 k-points) to 2.5 min (5×5×5 k-mesh) on 16 vCPUs (AMD EPYC), summing to 4.5 min.", "Together these used 2.0 vCPU-hours.", "Its runs, timed or not, include those on the perfect crystal, but not any shared ones behind its element's energy."]}}